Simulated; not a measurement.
{"formula": "La6Ge2SiSe3", "space_group": "C2/m", "property": "band gap", "method": {"name": "HSE06, without phonons or spin–orbit coupling", "program": "dft", "known_error": "In our tests HSE06 closed several narrow gaps, of up to 0.3 eV, and an optical one of 0.75 eV. A zero can also be false where the real crystal has a lower symmetry."}, "notes": ["The calculation keeps the crystal's symmetry, so it could miss a gap that needs orbitals or charges to order, or atoms to pair."], "caution": "The crystal's structure or ground state is in some doubt; see the notes after the results.", "values": {"band_gap_eV": 0.0}, "structure": {"cell": {"a": 19.105, "b": 4.376, "c": 8.768, "beta": 103.39}, "sites": [["La", "4i", 0.164, 0, 0.0885], ["La", "4i", 0.1688, 0, 0.5777], ["La", "4i", 0.4978, 0, 0.7563], ["Ge", "4i", 0.3334, 0, 0.6668], ["Si", "2a", 0, 0, 0], ["Se", "2c", 0, 0, 0.5], ["Se", "4i", 0.3333, 0, 0.1667]], "relaxed_in": "r²SCAN+rVV10", "starting_structure": "a calculated one from the Alexandria database"}, "ground_state": {"method": "r²SCAN+rVV10", "program": "dft", "energy_above_hull_meV_per_atom": 35, "band_gap_eV": 0.0, "magnetic_order": "none"}, "notes_on_the_results": {"notes": ["The valence and conduction bands overlap, by at least 0.23 eV.", "The remaining notes are on the crystal's structure and ground state.", "The ground state's bands, in r²SCAN+rVV10, touch or overlap only slightly, and that functional can close a real gap."]}, "run_times": {"this_property": ["HSE06 single point with band energies (12 atoms, 36 k-points, bands at 10 k-points): 45 s on 16 vCPUs (AMD EPYC)."]}}